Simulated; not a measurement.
{"formula": "Ti0.75Ta2.25AlC2", "space_group": "P6_3/mmc", "property": "random alloy", "of": {"alloy": "(Ti1-xTax)3AlC2", "x": 0.75}, "method": {"name": "r²SCAN on a special quasirandom cell of 48 atoms, at 0 K and without the entropy of mixing", "program": "The DFT code, and icet 4.0 for the arrangement", "known_error": "We have no test on such alloys, and in our tests on eight alloys of two metals, the mixing energy missed the measured or fitted one by 17 meV per atom on average, and by 48 in Cu–Au."}, "notes": ["Neither end member was found to have moments, and the cell was calculated without spin.", "The distances are means over each shared site's 3 or 6 nearest atoms.", "Ti is spread evenly over 2 kinds of site, though real atoms may prefer one.", "Our list of phases has no other structure of this formula, so none was compared."], "structure": {"cell": {"a": 3.097, "c": 18.883}, "sites": [[{"Ti": 0.25, "Ta": 0.75}, "2a", 0, 0, 0], [{"Ti": 0.25, "Ta": 0.75}, "4f", "1/3", "2/3", 0.1325], ["Al", "2b", 0, 0, 0.25], ["C", "4f", "1/3", "2/3", 0.5694]], "relaxed_in": "r²SCAN", "starting_structure": "one between the relaxed Ti3AlC2 and Ta3AlC2, both begun in the structure of Ti3AlC2, which is a calculated one from the Materials Project"}, "values": {"mixing_energy_meV_per_atom": -20.8, "interaction_parameter_eV_per_shared_site": -0.222, "formation_energy_eV_per_atom": -0.731, "density_g_per_cm3": 10.46, "volume_Å3_per_atom": 13.07, "volume_above_vegards_law_percent": 0.0, "mean_nearest_neighbour_distances_Å": {"Ti–C": 2.16, "Ta–C": 2.19}}, "ground_state": {"method": "r²SCAN", "program": "dft", "energy_above_hull_meV_per_atom": 9}, "notes_on_the_results": {"notes": ["Among measured and predicted phases the hull is of TiTa2AlC2 (P6_3/mmc) and Ta3AlC2 (P6_3/mmc), and lies 30 meV per atom below the end members in this structure, from which the mixing energy is taken.", "The mixing energy takes the end members on the cell's own k-points, and would be −20.8 meV per atom with them on their usual meshes. In our tests on small cells of metals, the k-points left errors of up to 4 meV per atom in the mixing energy.", "The structure is the supercell's average, in Ti3AlC2's symmetry, and the atoms lie up to 0.05 Å from its sites. A learned potential took the relaxation's first steps, and DFT finished it.", "The formation energy is relative to bcc Ta, ω-Ti (lower in r²SCAN than its usual form), fcc Al and graphite."]}, "run_times": {"this_property": ["r²SCAN single point, 12 runs (12 atoms): from 11 s (288 k-points, light settings) to 58 s (640 k-points) on 4 vCPUs, summing to 4.3 min.", "r²SCAN single point (48 atoms, 160 k-points): 5.7 min on 16 vCPUs (AMD EPYC).", "r²SCAN relaxation, 4 runs: from 5 s (12 atoms, 288 k-points, 5 steps) to 1.8 min (48 atoms, 70 k-points, 4 steps) on 16 vCPUs (AMD EPYC), summing to 2.1 min.", "r²SCAN single point with band energies, 3 runs (12 atoms): from 7 s (507 k-points, bands at 153 k-points) to 11 s (338 k-points, bands at 153 k-points) on 16 vCPUs (AMD EPYC), summing to 28 s.", "r²SCAN single point with band energies, 2 runs (12 atoms, 338 k-points): 12 s (bands at 10 k-points) and 16 s (bands at 29 k-points) on 4 vCPUs (AMD EPYC).", "The learned potential PET-MAD, first guess at the structure, which DFT may not use (12 atoms): 9 s on 4 vCPUs (Intel Xeon).", "The learned potential PET-MAD, relaxations of the shaken end members, with the choice of their supercell (48 atoms): 42 s on 4 vCPUs (AMD EPYC).", "icet and the learned potential PET-MAD, search for a special quasirandom structure, and its relaxation to start DFT from (48 atoms): 39 s on 4 vCPUs (AMD EPYC).", "Together these used 2.6 vCPU-hours.", "Its runs, timed or not, include those on its pure end members."]}}